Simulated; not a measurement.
{"formula": "Au2InAsSe4", "space_group": "P1", "property": "band gap", "method": {"name": "HSE06, without phonons or spin–orbit coupling, but for the values that name the coupling", "program": "dft", "known_error": "In our tests on 150 semiconductors to which it gave 1 to 4 eV, HSE06 missed the measured gap by 0.3 eV on average, and was up to about 1 eV too narrow in ionic ones."}, "notes": ["HSE06's band edges were sought on its k-mesh, at points where the ground state's bands lie at or near their edges, and where its own levels pointed to a narrower gap. So a place that symmetry doesn't fix is usually taken from those bands, and is only rough.", "The change that spin–orbit coupling makes to the gap is from HSE06 made self-consistent with it.", "In our tests on 16 gaps under 4 eV, HSE06 with the coupling was 0.2 eV narrower than measured on average, and it can be 1 eV narrower in an ionic crystal.", "Coordinates of k are in the reciprocal axes of the conventional cell."], "caution": "The crystal's structure or ground state is in some doubt; see the notes after the results.", "values": {"band_gap_eV": 1.34, "gap_type": "indirect", "valence_top_at": "zone-boundary point k = (0, 0.5, 0.5)", "conduction_bottom_at": "near k = (−0.48, 0.11, 0.49)", "least_direct_gap_eV": 1.52, "least_direct_gap_at": "Γ", "band_gap_with_spin_orbit_eV": 1.24, "least_direct_gap_with_spin_orbit_eV": 1.48}, "structure": {"cell": {"a": 6.412, "b": 6.325, "c": 6.739, "alpha": 61.45, "beta": 85.86, "gamma": 59.9}, "sites": [["Au", "1a", 0, 0, 0], ["Au", "1a", 0.079, 0.4827, 0.5788], ["In", "1a", 0.2827, 1.007, 0.5281], ["As", "1a", 0.5352, 0.4963, 0.2835], ["Se", "1a", 0.1782, 0.6728, 0.8487], ["Se", "1a", 0.5399, 0.1632, 0.6807], ["Se", "1a", 0.6528, 0.7783, 0.3449], ["Se", "1a", 0.9199, 0.3078, 0.1521]], "relaxed_in": "r²SCAN+rVV10", "starting_structure": "a calculated one from the Alexandria database"}, "ground_state": {"method": "r²SCAN+rVV10", "program": "dft", "energy_above_hull_meV_per_atom": 122, "band_gap_eV": 0.96, "band_gap_with_spin_orbit_eV": 0.87, "magnetic_order": "none"}, "notes_on_the_results": {"notes": ["The remaining notes are on the crystal's structure and ground state.", "The crystal's relaxation moved far from the starting structure."]}, "run_times": {"this_property": ["HSE06 single point with band energies, 2 runs (8 atoms): 24 s (3×3×3 k-mesh, bands at 3 k-points) and 67 s (80 k-points, bands at 10 k-points) on 16 vCPUs (Intel Xeon).", "HSE06+SOC single point with band energies (8 atoms, 3×3×3 k-mesh, bands at 3 k-points): 5.7 min on 16 vCPUs (Intel Xeon).", "Together these used 1.9 vCPU-hours."]}}